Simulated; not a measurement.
{"film": "amorphous Ga–Zn oxide (Ga:Zn = 5:1)", "defect": "an oxygen vacancy", "series": "Oxygen vacancies in amorphous Ga–Zn oxide (Ga:Zn = 5:1), from site to site", "method": "Plane-wave PAW DFT in our DFT code, at the one k-point (¼, ¼, ¼) and at the film's own fixed lattice. r²SCAN found the structures, with the middle of a smooth cutoff at 330 eV in the searches and then at 540 eV. HSE06, DD-PBE0 and HISS are single points at those structures, at 510 eV. DD-PBE0 has 1/ε∞ = 0.309 of exact exchange, by the film's calculated ε∞, and HISS is a double range-separated hybrid. An even number of electrons was relaxed without spin, and then tested for a lower magnetic state in r²SCAN, but in the hybrids only at saddles with a narrow gap. \"HSE06, relaxed\" is no single point, but has each structure converged again in HSE06. At each charge DFT relaxed starting structures about the site, and for a full shell that stayed there a learned potential proposed more. The lowest form at the site was taken, which needn't be the lowest in the cell. Where hops were searched, it then settled, step by step, into any lower minimum that it reaches with its electrons kept, either over less than 0.2 eV or, if that minimum is no hop away, by a way no higher than its lowest hop. Values are for the settled form unless they say otherwise. A vacancy lies at that O site of the perfect film which is left over when all O are matched to those by the least movement, so it can move while trapped electrons stay on some of the same metals. An ionised one often settles at another site, and its main level then includes that move. Annealing, which wasn't done, would let an ionised one find lower sites and the glass close up further about it, and so raise its levels. A formation energy has the Fermi level at the conduction edge, counts O from ½O₂ and H from ½H₂ at rest, and has Kumagai and Oba's correction for a charge's images. A level (q/q′) is the Fermi level at which those charges tie. Levels are counted from the same method's conduction edge in the perfect cell, with its atoms at rest, so a negative one is in the gap and a positive one in the band. That edge is at Γ, from a 2×2×2 mesh. Electrons that spread over more than a quarter of the atoms are the band's, and give no value. Atoms' shares and charges, lengths and harmonic wavenumbers are r²SCAN's. A free energy adds the ideal gas and three modes for each atom that comes or goes, and no other change in the film's vibrations or edges. To see whether the glass itself had relaxed, each full shell's form was undone, with any missing O put back in the best of up to 25 holes. A form one hop away wasn't, and may include such a gain. It's the end of one of the lowest few hops, and others may end lower. In, Ga and Zn count as bonded to O within 2.65, 2.35 and 2.5 Å, and to H within 2.45, 2.2 and 2.25. A bond to O is broken or made if it passes that by 0.15 Å on both sides. Coordinates are in Å from the O, the vacant site, the H or the middle of two H.", "film's_making": "The film is modelled by 8 cubic, periodic and stoichiometric cells of 174 atoms, with no surface and no hydrogen of their own. A learned potential cooled each from a melt, at 10 K/ps from 1,900 to 700 K, at no pressure. r²SCAN relaxed the cells to zero pressure, though a cube keeps a shear stress of about 1 GPa, and aged them: it put a vacancy (neutral, and +2) or a proton at each O, or a hydride beside each metal atom, relaxed, undid that and relaxed again, and kept any form that was over 0.04 eV lower with no O–O or metal–metal bond. A wider search can still find lower ones. A sputtered or ALD film isn't made so, and its structure may differ.", "known_errors": "At 34 sites r²SCAN's search was repeated with twice the effort and another seed. Of their 60 forms, 49 kept their energy within 0.05 eV. Seven came out lower, by up to 0.4 eV (about 30% of r²SCAN's gap), and four higher, by up to 0.75. Forms in five compositions were relaxed again in cells eight times as large, in r²SCAN at the lower cutoff and with no new search. Some bare vacancies then gave their electrons to the band, and fell by 0.4 to 1.5 eV (30% of r²SCAN's gap or more), so the small cell can hold forms that a film wouldn't. They were all three neutral ones whose filled level lay within 0.3 eV of the conduction edge, three of 13 from there to 0.7, and seven of nine at +1 within 0.6, but none of 13 deeper forms. With electrons kept at the defect, 39 levels moved by 0.05 eV (root mean square; 4% of that gap), and 81 formation energies by 0.06, but 20 others, in which more than five atoms move over 0.5 Å, by 0.18 (15%). At the same structures, 16 r²SCAN levels differed in VASP by 0.04 eV, and 40 formation energies by 0.07 (root mean squares; 3 and 5% of the gap). From each method's conduction edge, 29 levels lay on average 0.57 eV higher in r²SCAN than in the RPA with G₀W₀'s edge, and 0.40 higher in HSE06 (19 and 14% of G₀W₀'s gap). DD-PBE0's and HISS's differed from the RPA's by 2 and 5% of it (root mean squares), though their gaps are 17% wider. Where the ionised vacancy barely stays at its site, how far it settles depends on the search. ", "lab_check": "We found no measured thermodynamic level or formation energy of this defect in an amorphous film, so those and their trends with composition are unchecked. In crystalline ZnO, each method makes the vacancy deep, with no stable +1 charge, as is observed. Its filled level's depth there was 32% (1.0 eV) less than its absorption peak's energy in HSE06, which misses our bar of 0.8 eV, and 9 to 11% less in DD-PBE0 and HISS. With no bar set, 53 neutral vacancies' filled levels in amorphous InGaZnO₄ were compared with the mean optical depths of states in two sorts of transistor, which were put down to vacancies only by comparison with DFT. On average HSE06's were 17 and 31% too shallow, DD-PBE0's 36 and 13% too deep, and HISS's within 15%. HSE06's gap of amorphous InGaZnO₄ is 21% under measured ones, and DD-PBE0's and HISS's are 8 to 9% over.", "cell": {"atoms": "Ga60 Zn12 O102", "side_Å": 12.83, "film's_density_g/cm³": 5.2}, "site": "cell 5, site 72 (Ga3), an O that was chosen at random, apart from its cell's others", "that_O_in_the_perfect_film": {"its_metals_(and_how_many_O_each_has)": "Ga at 1.84 Å (4 O), Ga at 1.88 Å (4 O), Ga at 1.90 Å (4 O)", "Bader_charge_e": -1.31, "electron's_potential_energy_over_the_mean_at_O_eV": -0.39, "atoms_within_3.5_Å_xyz": "O 0.00 0.00 0.00; Ga 1.75 -0.19 0.52; Ga -1.21 1.44 0.01; Ga -0.09 -0.57 -1.81; O 0.32 -2.27 -1.50; O -0.75 2.07 -1.66; O 2.21 1.62 0.66; O -2.83 0.63 -0.01; O 2.80 -0.82 -0.85; O 1.18 0.28 -2.94; O -1.66 -0.27 -2.73; O -1.01 2.85 1.15; O 2.43 -1.02 1.98"}, "cell's_gap_eV": {"r²SCAN": 2.24, "HSE06": 3.39, "DD-PBE0": 4.71, "HISS": 4.43, "HSE06, relaxed": 3.41}, "calculated_static_permittivity_in_the_correction": 11.0, "charges": [{"charge": "+2", "starting_structures": "26, of which 4 went to another place or bonding", "film's_change": {"furthest_move": "Ga by 2.05 Å", "move_over_0.5_Å": "3 Ga, 5 O and 1 Zn", "bonds_broken": "4 Ga–O and 1 Zn–O", "bonds_made": "8 Ga–O and 1 Zn–O"}, "atoms_within_3.5_Å_xyz": "Ga -0.20 -0.16 -1.84; O 0.07 -1.85 -0.99; O 1.88 1.46 0.45; O -0.74 1.70 -1.68; Ga 1.69 -2.21 0.13; Ga -1.96 2.08 -0.29; O -2.89 0.60 -0.01; Ga 0.95 2.55 1.49; O 1.26 0.18 -2.90; O -0.83 2.94 0.87; O 2.35 -1.44 1.70; O 2.84 -1.44 -1.05; O -1.68 -0.37 -2.91", "formation_energy_eV": {"r²SCAN": 5.14, "HSE06": 5.66, "DD-PBE0": 6.96, "HISS": 7.16, "HSE06, relaxed": 5.7}, "of_which_the_images'_correction_in_r²SCAN_eV": 0.37, "a_lower_form_one_hop_away": {"hop": "the vacancy moves", "barrier_in_r²SCAN_eV": 1.47, "formation_energy_eV": {"r²SCAN": 4.32, "HSE06": 4.68, "DD-PBE0": 5.86, "HISS": 5.82, "HSE06, relaxed": 4.74}}}, {"charge": "+1", "starting_structures": "6, of which 1 gave electrons to the conduction band", "trapped_electrons": {"of_the_highest_filled_level": "Ga with 3 O has 39% (and gains 0.54 e), Ga with 4 O has 8% (and gains 0.09 e)", "closest_of_those_metals": "Ga–Ga at 3.01 Å, against 2.99 in the perfect film"}, "film's_change": {"furthest_move": "Ga by 1.05 Å", "move_over_0.5_Å": "1 Ga and 2 O", "bonds_broken": "2 Ga–O", "bonds_made": "5 Ga–O"}, "trapped_electrons'_Kohn–Sham_level_eV": {"r²SCAN": -1.26, "HSE06": -1.88, "DD-PBE0": -3.03, "HISS": -2.5, "HSE06, relaxed": -1.88}, "formation_energy_eV": {"r²SCAN": 4.98, "HSE06": 5.18, "DD-PBE0": 5.84, "HISS": 6.06, "HSE06, relaxed": 5.2}, "of_which_the_images'_correction_in_r²SCAN_eV": 0.09}, {"charge": "0", "starting_structures": "27", "trapped_electrons": {"of_the_highest_filled_level": "Ga with 3 O has 28% (and gains 0.75 e), Ga with 4 O has 17% (and gains 0.42 e)", "closest_of_those_metals": "Ga–Ga at 2.50 Å, against 2.99 in the perfect film"}, "film's_change": {"furthest_move": "Ga by 1.00 Å", "move_over_0.5_Å": "1 Ga and 1 O", "bonds_broken": "1 Ga–O", "bonds_made": "2 Ga–O"}, "atoms_within_3.5_Å_xyz": "Ga 1.52 -0.25 0.30; Ga -0.11 -0.30 -1.60; O 0.10 -2.12 -1.38; O -0.76 1.92 -1.76; O 2.18 1.57 0.64; Ga -1.92 2.08 -0.35; O -2.89 0.62 -0.08; O 2.37 -1.00 1.81; O 2.93 -0.81 -0.86; O -0.94 2.91 1.00; O 1.20 0.28 -2.97; O -1.65 -0.29 -2.77", "trapped_electrons'_Kohn–Sham_level_eV": {"r²SCAN": -1.22, "HSE06": -1.91, "DD-PBE0": -3.05, "HISS": -2.51, "HSE06, relaxed": -1.96}, "formation_energy_eV": {"r²SCAN": 4.32, "HSE06": 4.19, "DD-PBE0": 4.3, "HISS": 4.65, "HSE06, relaxed": 4.19}, "a_lower_form_one_hop_away": {"hop": "the vacancy moves", "barrier_in_r²SCAN_eV": 1.72, "formation_energy_eV": {"r²SCAN": 2.71, "HSE06": 2.55, "DD-PBE0": 2.65, "HISS": 2.88, "HSE06, relaxed": 2.56}}}], "level_(+2/0)_from_the_conduction_edge_eV": {"r²SCAN": -0.41, "HSE06": -0.74, "DD-PBE0": -1.33, "HISS": -1.26, "HSE06, relaxed": -0.75}, "that_level_with_the_lower_forms_one_hop_away_eV": {"r²SCAN": -0.8, "HSE06": -1.06, "DD-PBE0": -1.61, "HISS": -1.47, "HSE06, relaxed": -1.09}, "stable_charge_at_the_conduction_edge,_before_any_hop": {"r²SCAN": "0", "HSE06": "0", "DD-PBE0": "0", "HISS": "0", "HSE06, relaxed": "0"}, "those_methods_agree_on_it": true, "levels_with_every_charge_at_the_chosen_site_eV": {"(+2/+1)": {"r²SCAN": -0.16, "HSE06": -0.48, "DD-PBE0": -1.12, "HISS": -1.1, "HSE06, relaxed": -0.5}, "(+1/0)": {"r²SCAN": -0.67, "HSE06": -0.99, "DD-PBE0": -1.54, "HISS": -1.41, "HSE06, relaxed": -1.01}}, "correlation_energy_U_there,_the_second_electron's_level_less_the_first's_eV": {"r²SCAN": -0.51, "HSE06": -0.51, "DD-PBE0": -0.42, "HISS": -0.31, "HSE06, relaxed": -0.51}, "notes": ["At charge +2, the film doesn't go back once the defect is undone, but in r²SCAN stays 0.13 eV over where it began."], "note_on_the_runs": "A run of rough relaxations has up to four, with the time of all and the steps of the longest.", "run_times": ["rough r²SCAN relaxations of a search, in our DFT code, 30 runs (173 to 174 atoms): 95 to 1,573 s each on 4 vCPUs (AMD EPYC, Intel Xeon).", "relaxations with a learned potential, and not DFT, 2 runs (173 atoms): 3 to 7 s each on one shared H100.", "r²SCAN relaxation and single point, in our DFT code, 6 runs (173 to 174 atoms): 148 to 1,308 s each on 8 vCPUs (AMD EPYC, AMD EPYC 9755).", "single points in HSE06, DD-PBE0, HISS, with the search for lower states, in our DFT code, 4 runs (173 to 174 atoms): 37 to 78 s each on one H100.", "HSE06 relaxation and single point, in our DFT code, 4 runs (173 to 174 atoms): 20 to 46 s each on one H100.", "the molecule O₂ in each method, in our DFT code (2 atoms): 44 s on one H200.", "r²SCAN force constants by finite differences, in our DFT code (174 atoms): 472 s on 8 vCPUs (Intel Xeon).", "single points in r²SCAN, HSE06, DD-PBE0, HISS, with the search for lower states, in our DFT code (174 atoms): 126 s on one H100.", "single points in HSE06, with the search for lower states, in our DFT code (174 atoms): 47 s on one H100."]}